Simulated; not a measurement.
{"formula": "BaCoSb2", "space_group": "Cmcm", "property": "relaxed structure and formation energy", "method": {"name": "r²SCAN+rVV10", "program": "dft"}, "notes": ["A learned potential took the relaxation's first steps, and DFT finished it. No distortion of lower symmetry was looked for, except any that an order of spins or orbitals brings, so the crystal may be unstable against one.", "The values with spin–orbit coupling rest on a further run, with no atom moved and the spins started along c. All the others leave it out.", "The hull is built from a list of measured and predicted phases of these elements, in the same method. Most of those were relaxed by a learned potential and then loosely by DFT, which in a few left the potential's cell as it was.", "In our tests the cohesive energies of 22 transition metals missed by 0.4 eV per atom on average, and a compound carries its elements' errors in proportion.", "The states at the Fermi level are averaged over about 0.1 eV.", "A label such as Sb1 counts that element's sites, in the structure's order.", "Our list of phases has no other structure of this formula, so none was compared.", "r²SCAN puts the magnetic metals Cr, Fe and Co too low in energy beside many of their compounds, so one that has been made can seem unstable, most of all where that element is among its competing phases. In our tests, the formation energies of CoSb, Co₂P, Zr₂Co, HfCo₂, FeGe, FeSi and Cr₃Si lay about 0.1 to 0.2 eV per atom above measured ones, but those of Pt's alloys with Cr or Fe (CrPt₃, FePt, FePt₃ and Fe₃Pt) lay about as far below.", "r²SCAN+rVV10 can give a metal moments that are too large, or that the real one lacks, and can choose the wrong order."], "caution": "Some of these results are doubtful; see the notes after them.", "structure": {"cell": {"a": 4.806, "b": 18.06, "c": 4.795}, "sites": [["Ba", "4c", 0, 0.1057, 0.25], ["Co", "4c", 0, 0.3113, 0.25], ["Sb", "4c", 0, 0.4494, 0.25], ["Sb", "4c", 0, 0.7498, 0.25]], "relaxed_in": "r²SCAN+rVV10", "before_relaxation": {"source": "a calculated one from the Open Quantum Materials Database", "space_group": "Cmcm", "cell": {"a": 4.819, "b": 18.233, "c": 4.779}, "sites": [["Ba", "4c", 0, 0.1061, 0.25], ["Co", "4c", 0, 0.3093, 0.25], ["Sb", "4c", 0, 0.4468, 0.25], ["Sb", "4c", 0, 0.7497, 0.25]]}}, "values": {"formation_energy_eV_per_atom": -0.576, "energy_above_hull_meV_per_atom": 110, "cohesive_energy_eV_per_atom": 3.78, "band_gap_eV": 0.0, "states_at_fermi_level_per_eV_per_atom": 0.49, "unenhanced_sommerfeld_coefficient_mJ_per_K2_per_mol_of_atoms": 1.15, "density_g_per_cm3": 7.02, "volume_Å3_per_atom": 26.02, "magnetic_order": "antiferromagnetic", "kind_of_order_is_decided_in_this_method": true, "net_moment_μB_per_formula_unit": 0.0, "formation_energy_with_spin_orbit_eV_per_atom": -0.578, "band_gap_with_spin_orbit_eV": 0.0, "states_at_fermi_level_with_spin_orbit_per_eV_per_atom": 0.49, "dimensions_of_bonding": 3, "is_polar": false, "nearest_neighbours_Å": {"Co–Sb": 2.49, "Ba–Sb": 3.54}, "neighbours": {"Ba": "10 Sb (8 at 3.54 and 2 at 3.71 Å) and 5 Co at 3.71 Å", "Co": "5 Sb (1 at 2.49, 2 at 2.64 and 2 at 2.65 Å) and 5 Ba at 3.71 Å", "Sb1": "1 Co at 2.49 Å, 2 Sb at 3.01 Å and 6 Ba (4 at 3.54 and 2 at 3.71 Å)", "Sb2": "4 Co (2 at 2.64 and 2 at 2.65 Å), 4 Sb at 3.39 Å and 4 Ba at 3.54 Å"}, "lowest_mixture_of_other_formulas": [{"formula": "Ba2Sb3", "space_group": "P2_1/c", "share_of_atoms": 0.625, "formation_energy_eV_per_atom": -1.057, "structure_is_from": "the Materials Project"}, {"formula": "Co", "share_of_atoms": 0.208}, {"formula": "CoSb3", "space_group": "Im-3", "share_of_atoms": 0.167, "formation_energy_eV_per_atom": -0.152, "structure_is_from": "the Materials Project"}], "energy_above_that_mixture_meV_per_atom": 110}, "notes_on_the_results": {"notes": ["The formation energy is relative to bcc Ba, ferromagnetic fcc Co (lower in r²SCAN+rVV10 than its usual form) and rhombohedral Sb.", "In its magnetic order, a distortion strains the crystal by up to 0.5% and shifts atoms by up to 0.02 Å, which is averaged out in the structure that is given."], "on_the_method": {"known_error": "On compounds with a large volume per atom in our tests, it missed measured formation enthalpies by 0.06 eV per atom and volumes by 1.7% on average. Its competing phases and elements may have used any of our builds. Put on one zero, their energies agreed within 0.13 meV per atom in nine of ten, but about one magnetic run in fifty ended in another state."}}, "run_times": {"relaxation_and_ground_state": ["The learned potential PET-OMat, first guess at the structure, which DFT may not use (8 atoms): 7 s on 4 vCPUs (Intel Xeon).", "r²SCAN+rVV10 single point, 6 runs (8 atoms): from 12 s (168 k-points, light settings) to 45 s (168 k-points, spin-polarised, light settings) on 4 vCPUs (AMD EPYC), summing to 2.3 min.", "r²SCAN+rVV10 single point, 9 runs (spin-polarised): from 10 s (16 atoms, 80 k-points, light settings) to 54 s (16 atoms, 240 k-points) on 16 vCPUs (AMD EPYC), summing to 2.9 min.", "r²SCAN+rVV10 relaxation, 4 runs (spin-polarised): from 17 s (8 atoms, 224 k-points, 4 steps) to 54 s (16 atoms, 96 k-points, 6 steps) on 16 vCPUs (AMD EPYC), summing to 1.9 min.", "r²SCAN+rVV10 single point with band energies (16 atoms, 240 k-points, bands at 329 k-points, spin-polarised): 1.9 min on 16 vCPUs (AMD EPYC).", "r²SCAN+rVV10 single point with density of states (16 atoms, 54 k-points, 432-point k-mesh for the density of states, spin-polarised): 49 s on 16 vCPUs (AMD EPYC).", "r²SCAN+rVV10+SOC single point with density of states (16 atoms, 54 k-points, 432-point k-mesh for the density of states): 3.4 min on 16 vCPUs (AMD EPYC).", "Together these used 3.1 vCPU-hours."]}}